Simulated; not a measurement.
{"title": "Os dissolved in NiSi₂", "series": ["Guests in NiSi₂, between the sites", "Guests in NiSi₂, on the Ni site", "Guests in NiSi₂, on the Si site", "Os in silicides, between the sites", "Os in silicides, on a metal's site", "Os in silicides, on a non-metal's site"], "method": "Plane-wave PAW DFT in our DFT code, in a neutral periodic cell of the ideal crystal, of fixed size, at 0 K, with no zero-point energy or spin–orbit coupling. The learned potential PET-MAD-S 1.6 proposed starting structures, and gives none of the values. r²SCAN relaxed them with quicker settings: a 2×2×2 k-mesh, a smearing of 0.2 eV, coarser grids, larger cores for a host's late metals, and plane waves that fade out around 390 eV. r²SCAN's energies are single points at those structures, on a 5×5×5 mesh (interpolated from a coarser one) with that cutoff at 570 eV and a search for lower electronic and magnetic states, and are extrapolated from a smearing of 0.1 eV to none. PBEsol, RPBE and optB86b-vdW gave single points on the coarse mesh, with spin only where r²SCAN has moments and with those structures stretched to each one's own lattice, and take r²SCAN's correction for the mesh.", "definitions": "A solution energy is that of putting one guest atom in the crystal, and is positive where that costs energy. The guest comes from hexagonal close-packed Os. A removed host atom goes to a reservoir at either of two limits. Each is where the host meets that pure element (face-centred cubic Ni; diamond-cubic Si) or, if that comes first, where the other element's vacancies cost nothing. Each method has its own limits, which are named as in r²SCAN. These are outer bounds, which ignore antisites, the host's other compounds and any that the guest would form. A relaxation volume is by how much the defect would swell a free crystal, from the cell's pressure. The strain energy is roughly what that swelling would take off the solution energy, and hasn't been taken off. A route's highest saddle includes the making of any vacancy, and so is its activation energy in equilibrium, along its easiest direction. Routes and sites that aren't listed aren't compared, and may be lower.", "known_errors": "These solution energies haven't been checked against measurements. Interstitials' barriers in compounds haven't been checked against measurements. In compounds, activation energies were on average 51% off the measured ones, and 9 of 10 were too high. That misses our mark for the values. In tests, a final mesh 1.6 times as dense moved 9 solution energies by 0.03 eV on average (0.9% of their size, and 0.06 eV at most). Cells of twice the size moved 15 solution energies by 0.05 eV on average (1.4% of their size, and 0.19 eV at most). VASP in our DFT code's place moved 9 solution energies by 0.01 eV on average (0.3% of their size, and 0.03 eV at most).", "doubts": ["Some of these results are doubtful; see the notes after them."], "host": {"name": "NiSi₂", "structure": "fluorite", "space_group": "Fm-3m (225)", "r²SCAN lattice constants, Å": [5.386, 5.386, 5.386], "r²SCAN bulk modulus, GPa": 161, "supercell": "192 sites, at least 15.23 Å from their images", "formation energy, eV per atom": {"r²SCAN": -0.35, "PBEsol": -0.45, "RPBE": -0.31, "optB86b-vdW": -0.33}, "r²SCAN mean Bader charges, e": {"Ni": -0.97, "Si": 0.49}, "r²SCAN chemical potentials, in eV from the pure elements'": {"Ni-rich (where Si vacancies cost nothing)": {"Ni": -0.71, "Si": -0.17}, "Si-rich": {"Ni": -1.05, "Si": 0.0}}}, "sites": {"on the Ni site": {"solution energy, eV": {"against pure Ni": {"r²SCAN": -0.34, "PBEsol": 0.02, "RPBE": -0.1, "optB86b-vdW": -0.02}, "Ni-rich (where Si vacancies cost nothing)": {"r²SCAN": -1.06, "PBEsol": 0.02, "RPBE": -0.1, "optB86b-vdW": -0.02}, "Si-rich": {"r²SCAN": -1.39, "PBEsol": -1.34, "RPBE": -1.04, "optB86b-vdW": -1.0}}, "agreement": "r²SCAN, PBEsol, RPBE and optB86b-vdW put its value against pure Ni from -0.34 to 0.02 eV, a spread of 106% of r²SCAN's value, and differ on its sign.", "in r²SCAN": {"guest's nearest atoms' distances, Å": {"Si": [2.41, 2.41, 2.41, 2.41, 2.41, 2.41, 2.41, 2.41]}, "guest's Bader charge, e": -1.92, "guest's Bader volume, Å³": 21.5, "guest's moment, μB": 0.0, "relaxation volume, Å³": 4.7, "those distances in the perfect crystal, Å": {"Si": [2.33, 2.33, 2.33, 2.33, 2.33, 2.33, 2.33, 2.33]}, "guest's distance from the site, Å": 0.0, "largest move of a host atom, Å": 0.08, "strain energy of the fixed cell, eV": 0.0, "atoms around the guest (x y z from it, Å)": "Si -1.39 -1.39 1.39; Si -1.39 -1.39 -1.39; Si 1.39 1.39 1.39; Si 1.40 -1.39 1.39; Si -1.39 1.40 1.39; Si 1.39 -1.39 -1.40; Si -1.39 1.39 -1.40; Si 1.39 1.39 -1.39"}}, "on the Si site": {"solution energy, eV": {"against pure Si": {"r²SCAN": 0.34, "PBEsol": 0.75, "RPBE": 0.8, "optB86b-vdW": 0.71}, "Ni-rich (where Si vacancies cost nothing)": {"r²SCAN": 0.17, "PBEsol": 0.07, "RPBE": 0.33, "optB86b-vdW": 0.22}, "Si-rich": {"r²SCAN": 0.34, "PBEsol": 0.75, "RPBE": 0.8, "optB86b-vdW": 0.71}}, "agreement": "r²SCAN, PBEsol, RPBE and optB86b-vdW put its value against pure Si from 0.34 to 0.80 eV, a spread of 135% of r²SCAN's value.", "in r²SCAN": {"guest's nearest atoms' distances, Å": {"Si": [2.5, 2.5, 2.5, 2.5, 2.5, 2.5], "Ni": [2.6, 2.6, 2.6, 2.6]}, "guest's Bader charge, e": -0.83, "guest's Bader volume, Å³": 19.0, "guest's moment, μB": 0.0, "relaxation volume, Å³": -2.2, "those distances in the perfect crystal, Å": {"Ni": [2.33, 2.33, 2.33, 2.33], "Si": [2.69, 2.69, 2.69, 2.69, 2.69, 2.69]}, "guest's distance from the site, Å": 0.0, "largest move of a host atom, Å": 0.27, "strain energy of the fixed cell, eV": 0.0, "atoms around the guest (x y z from it, Å)": "Si 2.50 0.00 0.00; Si 0.00 -2.50 0.00; Si 0.00 0.00 2.50; Si 0.00 0.00 -2.50; Si -2.50 0.00 0.00; Si 0.00 2.50 0.00; Ni -1.50 -1.50 -1.50; Ni 1.50 -1.50 1.50; Ni -1.50 1.50 1.50; Ni 1.50 1.51 -1.50"}}, "added, as an interstitial": {"solution energy, eV": {"r²SCAN": 0.6, "PBEsol": 0.61, "RPBE": 0.64, "optB86b-vdW": 0.74}, "agreement": "r²SCAN, PBEsol, RPBE and optB86b-vdW put it from 0.60 to 0.74 eV, a spread of 23% of r²SCAN's value.", "in r²SCAN": {"form": "The guest is on a site of Ni, 0.03 Å from its centre. An atom of Ni (2.8 Å from the guest) lies off the sites, 2.33 Å from an atom of Si.", "guest's nearest atoms' distances, Å": {"Si": [2.42, 2.42, 2.42, 2.42, 2.43, 2.43, 2.43, 2.43], "Ni": [2.78]}, "guest's Bader charge, e": -1.88, "guest's Bader volume, Å³": 20.9, "guest's moment, μB": 0.0, "relaxation volume, Å³": 11.0, "atoms around the guest (x y z from it, Å)": "Si -1.42 -1.39 1.39; Si -1.42 -1.39 -1.39; Si -1.42 1.39 1.39; Si -1.42 1.39 -1.39; Si 1.33 -1.43 1.44; Si 1.33 1.44 1.44; Si 1.33 -1.44 -1.44; Si 1.33 1.44 -1.44; Ni 2.78 0.03 -0.03", "strain energy of the fixed cell, eV": 0.02}}}, "compared": {"Ni-rich (where Si vacancies cost nothing)": {"lowest of these sites": {"r²SCAN": "Ni site", "PBEsol": "Ni site", "RPBE": "Ni site", "optB86b-vdW": "Ni site"}, "each route's highest saddle over the guest on its lowest site, eV": {"as an interstitial": {"r²SCAN": 6.18, "PBEsol": 4.75, "RPBE": 4.63, "optB86b-vdW": 4.72}, "by Ni vacancies": {"PBEsol": 6.8, "RPBE": 6.15, "optB86b-vdW": 6.27}}, "lowest of these routes": {"r²SCAN": "as an interstitial", "PBEsol": "as an interstitial", "RPBE": "as an interstitial", "optB86b-vdW": "as an interstitial"}}, "Si-rich": {"lowest of these sites": {"r²SCAN": "Ni site", "PBEsol": "Ni site", "RPBE": "Ni site", "optB86b-vdW": "Ni site"}, "each route's highest saddle over the guest on its lowest site, eV": {"as an interstitial": {"r²SCAN": 6.51, "RPBE": 5.57, "optB86b-vdW": 5.7}, "by Ni vacancies": {"PBEsol": 5.45, "RPBE": 5.21, "optB86b-vdW": 5.29}}, "lowest of these routes": {"r²SCAN": "by Ni vacancies", "PBEsol": "by Ni vacancies", "RPBE": "by Ni vacancies", "optB86b-vdW": "by Ni vacancies"}}}, "notes_on_the_results": {"doubts": ["The route by Ni vacancies has doubts, which its own record lists."]}, "run_times": ["r²SCAN relaxation of the perfect supercell, in our DFT code (192 atoms): 103 s on 16 vCPUs (AMD EPYC).", "r²SCAN single points at the full cutoff, on the fine mesh with a search for lower electronic states, and on the coarse mesh, in our DFT code, 5 runs (192 to 193 atoms): 69 to 89 s each on one H100.", "single points in PBEsol, RPBE, optB86b-vdW, in our DFT code, 4 runs (192 to 193 atoms): 13 to 21 s each on one H100.", "relaxations of a reference crystal or molecule in each functional, in our DFT code, 8 runs (1 to 8 atoms): 11 to 32 s each on 8 vCPUs (AMD EPYC, AMD EPYC 9755, Intel Xeon Platinum 8488C).", "a search for single sites' forms with the learned potential PET-MAD-S 1.6, which only proposes structures, 2 runs (192 atoms): 155 to 240 s each on 8 vCPUs (AMD EPYC).", "r²SCAN relaxations of one site, in our DFT code, 2 runs (192 atoms): 324 to 708 s each on 8 vCPUs (AMD EPYC 9755).", "a search for forms and paths with the learned potential PET-MAD-S 1.6, which only proposes structures, 2 runs (193 atoms): 4,394 to 6,589 s each on 16 vCPUs (AMD EPYC, Intel Xeon).", "a stretch of the search for the lowest path, which is many r²SCAN relaxations and elastic bands, in our DFT code, 2 runs (193 atoms): 549 to 803 s each on one H100.", "a search for forms and paths with the learned potential PET-OMat-S 1.0, which only proposes structures (193 atoms): 4,610 s on 8 vCPUs (Intel Xeon)."]}